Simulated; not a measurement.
{"reaction": "ZnCl2 → ZnCl + Cl", "what": "Loss of Cl from zinc dichloride as a radical, in the gas", "about": "Each species is calculated as one uncharged molecule in vacuum, in its lowest form found, whatever its form in a real solid, liquid or vapour. Molecules are chosen to fill series, and some have never been made.", "series": ["Loss of Cl from MCl2 as a radical, in the gas", "Loss of X from ZnClX as a radical, in the gas", "Loss of X from ZnX2 as a radical, in the gas", "Loss of Cl from ZnClZ as a radical, in the gas"], "method": {"program": "The DFT code, in Gaussian basis sets, with all electrons and scalar relativity (X2C).", "structures": "Shapes, conformers and spins were searched with the learned potential OrbMol-v2. The lowest few of each spin were then relaxed in PBE0-D3(BJ), which also gave the harmonic vibrations. That used x2c-TZVPPall on C and H, and the energies' basis on other atoms.", "energies": "Single points on those structures, each with a search for lower electronic states, in x2c-TZVPPall (quadruple zeta from K on) with added diffuse functions, and with no counterpoise correction. Open shells are unrestricted, and so is a singlet where that lowers it. Each species has the spin that is lowest in ωB97M-V, which is the main method. ωB97M(2) is a double hybrid.", "CCSD(T)": "On restricted Hartree–Fock orbitals, in x2c-TZVPPall, plus MP2's change on going to x2c-QZVPPall with added diffuse functions. Hf to Hg instead have cc-pwCVTZ-PP and cc-pwCVQZ-PP, with core potentials. The valence is correlated, with any shells just under it, and the rest is frozen. It isn't extrapolated to a complete basis.", "thermal_terms": "An ideal gas at 1 bar, of rigid rotors with PBE0-D3(BJ)'s unscaled harmonic vibrations. The entropy of modes under about 100 cm⁻¹ is damped by Grimme's formula. Only one conformer counts, so entropies and free energies of floppy molecules are rough. All the methods share these terms, and the spin–orbit shift.", "charges_and_bond_orders": "Intrinsic charges and spin populations come from the DFT code's own form of intrinsic atomic orbitals, and bond orders are Wiberg–Mayer indices in similar orbitals.", "spin_orbit_coupling": "Only degenerate radicals' first-order lowering is counted, from their PBE0 orbitals, or for a free atom from the DFT code's built-in PBE atom."}, "check_against_measurements": "On 36 measured main-group bond enthalpies (nearly all to H, halogens or alkyls, and none of them to Ga or In), ωB97M-V is off by a mean of 10 kJ/mol (3.1%), and passes the marks that were set beforehand. Its changes between like molecules are 18% off, and 40 of the 40 clear ones have the right sign. The other methods' mean errors are PBE0-D3(BJ) 4.7% on 39, r²SCAN-D4 5.4% on 39, ωB97M(2) 3.3%, CCSD(T) 3.3% on 38. Cases that the two ωB97M functionals were probably fitted to don't count for those.", "check_of_the_search": "Of 139 random reactions that were searched again, with 2.5 times the effort and other random starts, 0 of 263 species and 2 of 32 saddles came out over 4 kJ/mol lower. The largest fall in a barrier was 41 kJ/mol (13%). The reaction enthalpies moved by a mean of 0.1 kJ/mol (0.04%). That leaves out 1 whose repeat hadn't ended.", "products_less_reactants": {"enthalpy_at_298_K_kJ_per_mol": {"ωB97M-V": 430.9, "PBE0-D3(BJ)": 422.0, "r²SCAN-D4": 426.3, "ωB97M(2)": 428.0, "CCSD(T)": 431.9}, "agreement": "The 5 values agree on its sign. They span 10 kJ/mol, or 2% of ωB97M-V's.", "its_parts_kJ_per_mol": {"ωB97M-V electronic energy": 437.0, "spin–orbit shift": -3.7, "PBE0-D3(BJ) zero-point energy": -4.3, "heating to 298 K": 1.9}, "PBE0-D3(BJ)_entropy_at_298_K_J_per_mol_K": 136, "ωB97M-V_Gibbs_energy_at_1_bar_kJ_per_mol": {"298 K": 390, "500 K": 362, "700 K": 334}, "D3(BJ)_dispersion's_part_of_PBE0's_value_kJ_per_mol": 3.1}, "the_broken_bond_in_PBE0-D3(BJ)": {"ligand": "Cl", "distances_Å": {"Zn–Cl": 2.066}, "bond_order": 0.51, "relaxed_force_constant_N_per_m": 273, "ligand's_intrinsic_charge_e": -0.67, "ligand's_Bader_charge_e": -0.55, "electronic_energy_to_part_the_unrelaxed_fragments_kJ_per_mol": 431, "their_relaxation_afterwards_kJ_per_mol": {"the rest": -4, "the ligand": 0}}, "ceilings_on_the_rate": {"method": "A rough ceiling, as no path was searched: the equilibrium constant, times the rate at which the two products would rejoin if every collision of hard spheres 5 Å across did so, and at most kT/h. A barrier to rejoining, a change of spin or the need to line up makes the real rate lower, perhaps by powers of ten. It's the forward rate alone, in the high-pressure limit, so a small molecule at a reactor's pressure can be far slower, and a surface far faster. The rates aren't checked against measurements, and an error of 10 kJ/mol changes one 8-fold at 300 °C. The methods share their entropies, whose error can be tenfold too, and isn't in the spread.", "200 °C": {"log10_of_the_rate_per_s": {"ωB97M-V": -30.5, "PBE0-D3(BJ)": -29.6, "r²SCAN-D4": -30.0, "ωB97M(2)": -30.2, "CCSD(T)": -30.6}, "spread_across_methods_in_powers_of_ten": 1.1, "in_ωB97M-V": {"set_by": "the products' parting", "ΔH_kJ_per_mol": 431, "log10_of_the_prefactor_of_exp(−ΔH/RT)_per_s": 17.0}}, "300 °C": {"log10_of_the_rate_per_s": {"ωB97M-V": -22.2, "PBE0-D3(BJ)": -21.4, "r²SCAN-D4": -21.8, "ωB97M(2)": -22.0, "CCSD(T)": -22.3}, "spread_across_methods_in_powers_of_ten": 0.9, "in_ωB97M-V": {"set_by": "the products' parting", "ΔH_kJ_per_mol": 431, "log10_of_the_prefactor_of_exp(−ΔH/RT)_per_s": 17.0}}, "400 °C": {"log10_of_the_rate_per_s": {"ωB97M-V": -16.4, "PBE0-D3(BJ)": -15.7, "r²SCAN-D4": -16.1, "ωB97M(2)": -16.2, "CCSD(T)": -16.5}, "spread_across_methods_in_powers_of_ten": 0.8, "in_ωB97M-V": {"set_by": "the products' parting", "ΔH_kJ_per_mol": 431, "log10_of_the_prefactor_of_exp(−ΔH/RT)_per_s": 17.0}}}, "species": [{"species": "ZnCl2", "name": "zinc dichloride", "formula": "Cl2Zn", "spin": "singlet", "starts_relaxed": {"by the learned potential": 8, "by DFT, until clearly higher": 3}, "in_PBE0-D3(BJ)": {"bonds_to_the_centre": [{"ligand": "Cl", "count": 2, "distances_Å": {"Zn–Cl": 2.066}, "bond_order": 0.51, "relaxed_force_constant_N_per_m": 273, "ligand's_intrinsic_charge_e": -0.67}], "angles_degrees": {"Cl–Zn–Cl": [180]}, "centre's_charge_e": {"intrinsic": 1.34, "Bader": 1.11}, "dipole_moment_D": 0.0, "highest_filled_level_eV": -9.17, "orbital_gap_eV": 7.49, "zero_point_energy_kJ_per_mol": 6.6, "entropy_at_298_K_J_per_mol_K": 274, "strongest_harmonic_infrared_bands_[cm⁻¹,km/mol]": [[109, 24], [519, 76]], "atoms_Å": "Zn 0.000 0.000 0.000; Cl 1.932 -0.176 0.710; Cl -1.933 0.175 -0.709"}}, {"species": "ZnCl", "name": "zinc monochloride", "formula": "ClZn", "spin": "doublet", "⟨S²⟩_in_ωB97M-V": 0.753, "starts_relaxed": {"by the learned potential": 8, "by DFT, until clearly higher": 1}, "in_PBE0-D3(BJ)": {"bonds_to_the_centre": [{"ligand": "Cl", "count": 1, "distances_Å": {"Zn–Cl": 2.141}, "bond_order": 0.5, "relaxed_force_constant_N_per_m": 191, "ligand's_intrinsic_charge_e": -0.76}], "centre's_charge_e": {"intrinsic": 0.76, "Bader": 0.58}, "centre's_intrinsic_spin_population": 0.76, "dipole_moment_D": 2.68, "highest_filled_level_eV": -6.67, "orbital_gap_eV": 3.07, "zero_point_energy_kJ_per_mol": 2.2, "entropy_at_298_K_J_per_mol_K": 244, "strongest_harmonic_infrared_bands_[cm⁻¹,km/mol]": [[376, 42]], "atoms_Å": "Zn 0.000 0.000 0.000; Cl 0.016 0.738 2.009"}}, {"species": "Cl", "name": "chlorine atom", "formula": "Cl", "smiles": "[Cl]", "spin": "doublet", "⟨S²⟩_in_ωB97M-V": 0.752}], "run_times": ["search over shapes, conformers and spins, with the learned potential OrbMol-v2, 2 runs (2 to 3 atoms): 10 to 15 s each on 4 vCPUs (AMD EPYC, Intel Xeon).", "PBE0-D3(BJ) relaxations and vibrations, in the DFT code, 3 runs (1 to 3 atoms): 5 to 43 s each on 4 vCPUs (AMD EPYC, Intel Xeon).", "single points in four functionals, with PBE0's charges and bond orders, in the DFT code, 3 runs (1 to 3 atoms): 7 to 15 s each on 4 vCPUs (AMD EPYC, Intel Xeon).", "CCSD(T) in a triple-zeta basis, and MP2 in a quadruple-zeta one, in the DFT code, 3 runs (1 to 3 atoms): 4 to 9 s each on 4 vCPUs (AMD EPYC).", "PBE0-D3(BJ) single points of the two unrelaxed fragments, in the DFT code (2 atoms): 5 s on 4 vCPUs (AMD EPYC)."]}